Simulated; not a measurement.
{"formula": "CrFe3Rh6", "space_group": "P2_1/m", "property": "magnetic ground state among collinear orders", "method": {"name": "r²SCAN", "program": "dft", "known_error": "On metals of V to Ni other than oxides and halides in our tests, it told rightly whether a magnet has a net moment or is an antiferromagnet in 82 of 96, made strong magnets' net moments 14% too large on average, and gave moments to 13 of 22 that have no magnetic order. Its competing phases and elements may have used any of our builds. Put on one zero, their energies agreed within 0.13 meV per atom in nine of ten, but about one magnetic run in fifty ended in another state."}, "notes": ["The moments are spins alone, and a site's is that within a sphere whose radius is about 0.4 of its atom's shortest bond.", "A label such as Fe1 counts that element's sites, in the structure's order.", "Moments that are too large can reverse the polarisation's sign, as they do in iron.", "r²SCAN puts the magnetic metals Cr, Fe and Co too low in energy beside many of their compounds, so one that has been made can seem unstable, most of all where that element is among its competing phases.", "In our tests r²SCAN made most magnetic metals' net moments too large, a few by over half. A weak moment can be several times too large, and even a large one may not be real."], "caution": "Some of these results are doubtful; see the notes after them.", "values": {"magnetic_order": "ferrimagnetic", "kind_of_order_is_decided_in_this_method": true, "net_moment_μB_per_formula_unit": 9.94, "magnetisation_T": 0.86, "site_moments_μB": {"Cr": -2.73, "Fe1": 3.34, "Fe2": 3.35, "Fe3": 3.3, "Rh1": 0.69, "Rh2": 0.57, "Rh3": 0.65, "Rh4": 0.53, "Rh5": 0.48, "Rh6": 0.42}, "spin_polarisation_at_fermi_level_percent": -9, "list_of_orders": [{"order": "the ground state's order (spins opposed in none of the Fe2–Fe3 pairs at 2.74 Å, none of the Cr–Cr pairs at 2.76 Å, none of the Fe1–Fe3 pairs at 2.78 Å, all of the Cr–Fe1 pairs at 2.79 Å, none of the Fe1–Fe1 pairs at 3.54 Å and none of the Fe2–Fe3 pairs at 3.62 Å)", "energy_meV_per_magnetic_atom": 0}, {"order": "spins opposed in half of the Fe2–Fe3 pairs at 2.74 Å, none of the Cr–Cr pairs at 2.76 Å, none of the Fe1–Fe3 pairs at 2.78 Å, all of the Cr–Fe1 pairs at 2.79 Å, none of the Fe1–Fe1 pairs at 3.54 Å and half of the Fe2–Fe3 pairs at 3.62 Å", "energy_meV_per_magnetic_atom": 19.2}, {"order": "spins opposed in none of the Fe2–Fe3 pairs at 2.74 Å, none of the Cr–Cr pairs at 2.76 Å, none of the Fe1–Fe3 pairs at 2.78 Å, all of the Cr–Fe1 pairs at 2.79 Å, all of the Fe1–Fe1 pairs at 3.54 Å and none of the Fe2–Fe3 pairs at 3.62 Å", "energy_meV_per_magnetic_atom": 19.9}, {"order": "spins opposed in all of the Fe2–Fe3 pairs at 2.74 Å, none of the Cr–Cr pairs at 2.76 Å, none of the Fe1–Fe3 pairs at 2.78 Å, all of the Cr–Fe1 pairs at 2.79 Å, none of the Fe1–Fe1 pairs at 3.54 Å and none of the Fe2–Fe3 pairs at 3.62 Å", "energy_meV_per_magnetic_atom": 34}]}, "structure": {"cell": {"a": 7.128, "b": 4.332, "c": 9.352, "beta": 111.25}, "sites": [["Cr", "2e", 0.1135, 0.25, 0.0743], ["Fe", "2e", 0.3203, 0.25, 0.872], ["Fe", "2e", 0.6988, 0.25, 0.4734], ["Fe", "2e", 0.9104, 0.25, 0.2799], ["Rh", "2e", 0.1134, 0.25, 0.5746], ["Rh", "2e", 0.296, 0.25, 0.3668], ["Rh", "2e", 0.5063, 0.25, 0.1704], ["Rh", "2e", 0.5101, 0.25, 0.6702], ["Rh", "2e", 0.7207, 0.25, 0.9816], ["Rh", "2e", 0.9242, 0.25, 0.7801]], "relaxed_in": "r²SCAN", "starting_structure": "a calculated one from the Alexandria database"}, "ground_state": {"method": "r²SCAN", "program": "dft", "energy_above_hull_meV_per_atom": 93}, "notes_on_the_results": {"notes": ["By their coarse meshes of k-points, the list's energies can be several meV off.", "The polarisation is averaged over about 0.1 eV, and is negative since it favours the minority spin.", "Spins are parallel out to 2.76 Å, and opposed in all of the Cr–Fe1 pairs at 2.79 Å and in all of the Cr–Fe3 pairs at 2.79 Å.", "This is the lowest state found from 52 collinear starts. The list's distances and energies, per Cr or Fe atom, are from rougher runs with fewer k-points, on the structure relaxed from parallel spins. Some spins of a parallel start turned over by themselves, so there is no relaxed parallel state to compare with. The list leaves out further states, from +21 up."]}}